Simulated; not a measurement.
{"formula": "PbSe", "space_group": "Fm-3m", "property": "a dopant's or impurity's charge states, levels and formation energy", "of": {"defect": "Zn on Pb's site"}, "series": ["Guests on Pb's site in PbSe (Fm-3m)", "Zn on Pb's site in different crystals"], "results": {"r²SCAN+rVV10": {"method": {"name": "r²SCAN+rVV10 supercell at one k-point, searched from several starting structures in PBEsol, corrected for its size, and set against HSE06's band edges, with the energies of the states that are stable or nearly so from a larger supercell of 128 atoms at four k-points", "program": "VASP 6.6.1 for the supercells and the alignment of the band edges, and our DFT code for the host's permittivities, gap in HSE06 and competing phases, with our own scripts for the search, the relaxations and the size correction", "known_error": "As it's run here, against 16 measured levels of s and p elements on a site (12 in Si or Ge), this method was 0.09 eV off on average, or 7% of the gap (34% at worst), where guessing mid-gap is 31% off. That passed our mark. It gave no value for 2 more. For impurities of all sorts it missed our pass mark in Ge, since it lacked over a fifth of the levels and it often mistook the change from one guest to another: 29 levels were 24% of the gap off on average, and mostly too high. The tests of the method as it's run here weren't blind: the calculation, and our rules for which values count, were refined after results on those cases had been seen, though nothing was fitted to them. Formation energies were checked only for 8 interstitial 3d metals in Si, and were 0.43 eV (16%) from measured ones on average, and mostly too low.", "formation_energies": "They are VASP's, all lowered by 0.04 eV, which is our DFT code's difference from it on single points at a charge of 0, each with its own elements. That is because VASP's PAW files here are lighter."}, "values": {"host_band_gap_in_HSE06_eV": 0.72, "stable_charges": [0], "transition_levels": [], "formation_energy_with_fermi_level_at_valence_band_top_eV": {"0": 0.97}, "formation_energy_with_fermi_level_in_mid_gap_eV": 0.97, "growth_for_these_energies": {"favours_the_defect": "most", "chemical_potentials_from_elements_at_0_K_eV": {"Zn": -1.66, "Pb": -1.33}, "in_equilibrium_with": ["solid ZnSe from the Materials Project"]}}, "bader_charges": {"method": "Bader's partition of r²SCAN+rVV10's density in our DFT code, on VASP's structures and spins, in units of e. They are usually much smaller than formal charges.", "by_the_cell's_charge": {"0": {"guest": 0.84, "atom_that_it_replaces": 0.96, "nearest_neighbours": [{"element": "Se", "count": 4, "mean_charge": -0.93, "in_the_perfect_crystal": -0.96}]}}}, "second_code": {"method": "Our DFT code repeated the stable states in r²SCAN+rVV10 as single points on VASP's structures and spins, with its own PAW files and its own energies of the elements. It then searched each for a lower electronic state, with the spin free and the atoms held. The structures, the band edges, any change in a larger supercell and any hydrogen-like estimate are taken from the first calculation, so those aren't checked.", "formation_energy_from_the_elements_in_mid_gap": {"VASP_eV": 0.68, "dft_eV": 0.64, "difference_as_percent": -5.2}, "search_by_charge": {"0": "It found no state more than 0.05 eV lower."}}}, "HSE06": {"method": {"name": "HSE06 supercell at one k-point, with the atoms relaxed from where r²SCAN+rVV10 left them after a search in PBEsol, and corrected for its size, with r²SCAN+rVV10's changes of energy in a larger supercell of 128 atoms at four k-points", "program": "Our DFT code, after the semilocal runs in VASP 6.6.1, with our own scripts for the search, the relaxations and the size correction", "known_error": "As it's run here, against 18 measured levels of s and p elements on a site (13 in Si or Ge), this method was 0.08 eV off on average, or 9% of the gap (36% at worst), and mostly too high, where guessing mid-gap is 32% off. That passed our mark. For impurities of all sorts it missed our pass mark in Ge, since it lacked over a fifth of the levels and it often mistook the change from one guest to another: 30 levels were 24% of the gap off on average, and mostly too high. The tests of the method as it's run here weren't blind: the calculation, and our rules for which values count, were refined after results on those cases had been seen, though nothing was fitted to them."}, "values": {"host_band_gap_eV": 0.72, "stable_charges": [0], "transition_levels": []}}, "DD-RSH-CAM": {"method": {"name": "DD-RSH-CAM supercell at one k-point, with the atoms relaxed from where r²SCAN+rVV10 left them after a search in PBEsol, and corrected for its size, with r²SCAN+rVV10's changes of energy in a larger supercell of 128 atoms at four k-points", "program": "Our DFT code, after the semilocal runs in VASP 6.6.1, with our own scripts for the search, the relaxations and the size correction", "known_error": "As it's run here, against 16 measured levels of s and p elements on a site (13 in Si or Ge), this method was 0.10 eV off on average, or 10% of the gap (42% at worst), and mostly too high, where guessing mid-gap is 31% off. That passed our mark. It gave no value for 2 more. For impurities of all sorts it missed our pass mark in Ge, since it lacked over a fifth of the levels and it often mistook the change from one guest to another: 30 levels were 23% of the gap off on average, and mostly too high. The tests of the method as it's run here weren't blind: the calculation, and our rules for which values count, were refined after results on those cases had been seen, though nothing was fitted to them."}, "values": {"host_band_gap_eV": 0.54, "stable_charges": [0], "transition_levels": []}}}, "agreement": "The functionals r²SCAN+rVV10, HSE06 and DD-RSH-CAM agree that this defect stays neutral, with no donor or acceptor level. These results aren't independent: the hybrids start from r²SCAN+rVV10's structures and spins, or from each other's, and try no other charge, and r²SCAN+rVV10 takes HSE06's band edges.", "formation_energy_from_the_elements_in_mid_gap": {"about": "The guest comes from its element at 0 K, and any atom that it replaces returns to its own, so no compound limits their chemical potentials. The Fermi level is in the middle of HSE06's gap, and each method has its own lowest charge there. The elements have r²SCAN's structures and magnetic orders in each method, but for weak moments and moves worth under 0.05 eV, and any change that r²SCAN found in a larger supercell is added in each. Unless it's noted otherwise, the r²SCAN and rev-vdW-DF2 values are VASP's, shifted by our DFT code's difference from it on single points in r²SCAN. The HSE06 value comes from the same code and supercells as its levels, with no dispersion forces. The rev-vdW-DF2 value comes from single points in VASP on r²SCAN's structures and spins, at each charge within 0.5 eV of the lowest in r²SCAN. HSE06's and rev-vdW-DF2's formation energies haven't been checked against measurements.", "r²SCAN+rVV10": {"program": "VASP, shifted towards our DFT code", "charge": 0, "energy_eV": 0.64}, "HSE06": {"program": "our DFT code", "charge": 0, "energy_eV": 0.32, "by_charge_with_fermi_level_at_valence_band_top_eV": {"0": 0.32}}, "rev-vdW-DF2": {"program": "VASP, shifted towards our DFT code", "charge": 0, "energy_eV": 0.62}, "agreement": {"on_the_sign": "they agree", "spread_eV": 0.32, "spread_as_percent_of_the_mean_size": 61}}, "explaining_quantities": {"about": "These are for the first supercell, and the charges that came out stable, except those whose energy is only an estimate. Each functional relaxes from the last one's structure, and stops once it's predicted to gain under 8 meV more (16 in r²SCAN, after its first step), so distances may be a few hundredths of an Å off its own minimum, or still the last one's. One k-point can split bonds that should be equal, by as much as 6% for a soft centre in a narrow gap, and so a splitting of that size doesn't show a real distortion. A guest's move off its site may be false too. Orbitals are Kohn–Sham ones at the supercell's one k-point, which misses the band edges, and count from that functional's own valence-band top with no correction for the cell's charge, so they aren't transition levels. The nearest atoms needn't all be bonded.", "host_band_edges_on_r²SCAN+rVV10's_structure_with_the_mean_potentials_aligned": {"r²SCAN+rVV10": {"valence_band_top_eV": 0.0, "conduction_band_bottom_eV": 0.57}, "HSE06": {"valence_band_top_eV": -0.12, "conduction_band_bottom_eV": 0.6}}, "host_static_permittivity_in_r²SCAN_principal_values": [215.4, 215.4, 215.4], "r²SCAN+rVV10": {"moments_and_shares": "within VASP's atomic spheres", "nearest_atoms_of_the_replaced_atom_Å": {"Se": [3.07, 3.07, 3.07, 3.07, 3.07, 3.07]}, "by_charge": {"0": {"no_atom_moved_in_this_functional": true, "nearest_atoms_Å": {"Se": [2.5, 2.51, 2.52, 2.54, 3.7, 3.72]}, "guest_off_its_site_Å": 0.69, "largest_move_of_a_host_atom_Å": 0.7, "the_cell's_moment_μB": 0, "highest_filled_orbital": {"eV": -0.39, "percent_on_the_guest": 0}, "lowest_empty_orbital": {"eV": 0.95, "percent_on_the_guest": 3}}}}, "HSE06": {"moments_and_shares": "Hirshfeld's and Voronoi's, in our DFT code", "nearest_atoms_of_the_replaced_atom_Å": {"Se": [3.07, 3.07, 3.07, 3.07, 3.07, 3.07]}, "by_charge": {"0": {"nearest_atoms_Å": {"Se": [2.53, 2.53, 2.54, 2.55, 3.69, 3.71]}, "guest_off_its_site_Å": 0.65, "largest_move_of_a_host_atom_Å": 0.66, "the_cell's_moment_μB": 0, "highest_filled_orbital": {"eV": -0.46, "percent_on_the_guest": 1}, "lowest_empty_orbital": {"eV": 1.13, "percent_on_the_guest": 1}}}}, "DD-RSH-CAM": {"moments_and_shares": "Hirshfeld's and Voronoi's, in our DFT code", "nearest_atoms_of_the_replaced_atom_Å": {"Se": [3.07, 3.07, 3.07, 3.07, 3.07, 3.07]}, "by_charge": {"0": {"nearest_atoms_Å": {"Se": [2.56, 2.56, 2.57, 2.58, 3.66, 3.67]}, "guest_off_its_site_Å": 0.62, "largest_move_of_a_host_atom_Å": 0.63, "the_cell's_moment_μB": 0, "highest_filled_orbital": {"eV": -0.49, "percent_on_the_guest": 1}, "lowest_empty_orbital": {"eV": 0.95, "percent_on_the_guest": 1}}}}}, "structure": {"host": {"relaxed_in": "r²SCAN+rVV10", "relaxed_by": "our DFT code", "cell": {"a": 6.141}, "sites": [["Pb", "4a", 0, 0, 0], ["Se", "4b", 0.5, 0.5, 0.5]], "starting_structure": "a measured one from the Crystallography Open Database"}, "defect_in_r²SCAN+rVV10": {"supercell_vectors_Å": [[9.211, 0.0, -9.211], [0.0, 9.211, -9.211], [9.211, 9.211, 0.0]], "the_16_nearest_atoms_from_the_guest_by_charge_Å": {"0": [["Se", -0.54, 2.39, -0.52], ["Se", -0.54, -2.4, -0.51], ["Se", 2.47, 0.02, -0.47], ["Se", -0.49, 0.02, 2.49], ["Se", -0.51, 0.02, -3.66], ["Se", -3.69, 0.02, -0.49], ["Pb", 2.69, 0.03, 2.71], ["Pb", 2.63, -3.03, -0.4], ["Pb", -0.42, -3.03, 2.64], ["Pb", 2.6, 3.09, -0.4], ["Pb", -0.42, 3.09, 2.61], ["Pb", 2.61, 0.03, -3.49], ["Pb", -3.49, 0.03, 2.62], ["Pb", -0.43, -2.96, -3.43], ["Pb", -3.46, -2.96, -0.41], ["Pb", -0.43, 3.02, -3.43]]}}}, "notes": {"on all the methods": ["Charges from +2 to −2 were calculated, in a supercell of 54 atoms whose images lie 13.0 Å apart. There, at one mean-value k-point, away from Γ, VASP relaxed 28 defect structures with PBEsol, and then, with r²SCAN+rVV10, the best at each charge that the defect held. A relaxation stops, often at its first step in the second functional, once it is predicted to gain under 4 meV more in the first or 8 meV in the second (16 after its first step), and that gain is counted. One that runs out of steps may have up to 50 meV left. The size correction (after Kumagai and Oba) uses a static permittivity of over 200. Of the structures in PBEsol, 12 began from random distortions, at a charge of 0. Where PBEsol left other forms near the best there, the lowest few were relaxed in r²SCAN+rVV10 too. That stage found no clearly lower state that is counted. Since the first supercell's size can decide between close structures, one more of them, at a charge of 0, was relaxed in r²SCAN+rVV10 in a larger one too. No clearly lower state came of that.", "An electron that might trap itself beside it wasn't sought.", "Only the nearest neighbours are listed, so longer bonds may be left out.", "Every value leaves out spin–orbit coupling, which in r²SCAN+rVV10 narrows the host's gap by 0.54 eV (95%).", "The host was relaxed with its symmetry kept. On a coarser k-mesh that both codes took, VASP's gap with the supercell's PAW files differs from our DFT code's in HSE06 by +0.020 eV (+2.7%), and in DD-RSH-CAM by +0.061 eV (+11.4%). The conduction-band bottom is set by our DFT code's gap, so depths below it from VASP's cells would change by as much against VASP's own.", "DD-RSH-CAM's share of exact exchange comes from the electronic permittivity in r²SCAN, and wasn't made self-consistent. Fitted to the screening in the random-phase approximation on r²SCAN's bands, its inverse range is 1.19 Å⁻¹.", "Spin–orbit coupling closes the host's gap in r²SCAN, or nearly does, and may invert its bands, so that gap's change may understate how far the edges move.", "The search can still miss a lower structure. In 91 settled defects of a random sample, twelve further random starting structures at each charge that they held lowered the least energy at some Fermi level by over 0.1 eV in 11, in r²SCAN's first supercell. The median of those falls was 0.4 eV (17% of the gap), and the largest 1.9 eV. Counting unstable charges too, 27 of 424 states fell by over 0.1 eV. This record's values include no such further random structures.", "To scale any error here, 0.1 eV is 14% of this crystal's gap in HSE06. The tests and other runs of ours that the methods' notes cite mostly used earlier builds of the programs."], "on r²SCAN+rVV10": ["Aligned by the mean electrostatic potential, HSE06's valence-band top lies 0.12 eV below r²SCAN+rVV10's, and its conduction-band bottom 0.03 eV above r²SCAN+rVV10's, whose gap is 0.57 eV with the supercell's settings. Unless it is said below, a deep level stays put while those edges move, so its depth changes by that edge's shift.", "With r²SCAN+rVV10, VASP also relaxed the states that are stable or nearly so in a larger supercell, of 128 atoms whose images lie 17.4 Å apart, and corrected them likewise. That changed their energies by +0.23 eV at 0. In that cell they and the perfect crystal were last relaxed with four k-points in place of one, which by itself changed their energies by up to 0.04 eV. The results include those changes, while the structures are the first cell's. Any other charge takes the change of the nearest one that was repeated. Counting from the valence-band top, the first cell alone gave no level in the gap. A still larger cell might move the formation energy by up to as much again, either way.", "The defect is neutral at every Fermi level, with no level in the gap.", "At a charge of 0, it has 4 Se at 2.50 to 2.54 Å, where Pb had 6 Se at 3.07 Å (of which 2 Se are now 3.70 to 3.72 Å away), and lies 0.7 Å off the site, and 2 Se atoms have moved 0.7 Å towards the defect's site.", "With the Fermi level at the valence-band top, the formation energy is 2.21 eV at a charge of +2. By these runs that charge is never stable, and in a larger cell the defect may not keep it.", "The chemical potentials rest on energies at 0 K in r²SCAN+rVV10, by our DFT code, of the elements, the host and any competing phases, each relaxed within its symmetry and searched for lower magnetic states in small cells. Those phases were picked from lists of known and predicted crystals by earlier calculations and learned potentials' estimates, so one may have been missed. Unmeasured cells that seem to be only the host with a little of the guest weren't counted.", "The formation energy depends only on the difference between the two chemical potentials, and other pairs may give the same."], "on HSE06": ["Our DFT code then relaxed the perfect cell and two of the defect's structures in HSE06, on the same lattice but without dispersion forces. The perfect cell's atoms hardly moved. The valence-band top is the perfect cell's highest level, moved by HSE06's step from its k-point to the true top, and the gap of 0.7 eV is HSE06's by our DFT code.", "At each structure's end our DFT code searched for a lower electronic state, with the net spin free. The atoms were held in that search, so it can miss a state that is lower only once they have moved. For the states that count it found none more than 0.03 eV lower.", "With r²SCAN+rVV10, VASP also relaxed the states that are stable or nearly so in a larger supercell, of 128 atoms whose images lie 17.4 Å apart, and corrected them likewise. That changed their energies by +0.23 eV at 0. In that cell they and the perfect crystal were last relaxed with four k-points in place of one, which by itself changed their energies by up to 0.04 eV. HSE06 wasn't run in that cell, and its energies at those charges are given the same changes. Any other charge takes the change of the nearest one that was repeated.", "The defect is neutral at every Fermi level, with no level found in the gap. No positive state was found to be stable in the gap. No negative state was found to be stable in the gap.", "Counting from the valence-band top, the study from r²SCAN+rVV10's energies, in the same gap, has no level in the gap.", "At a charge of 0, it has 4 Se at 2.54 Å, where Pb had 6 Se at 3.07 Å (of which 2 Se are now 3.70 Å away), and lies 0.6 Å off the site.", "The defect's own relaxation in HSE06 gained 0.03 eV at +2 and 0.01 eV at 0."], "on DD-RSH-CAM": ["Our DFT code then relaxed the perfect cell and two of the defect's structures in DD-RSH-CAM, on the same lattice but without dispersion forces. The perfect cell's atoms hardly moved. The valence-band top is the perfect cell's highest level, moved by DD-RSH-CAM's step from its k-point to the true top, and the gap of 0.5 eV is DD-RSH-CAM's by our DFT code. DD-RSH-CAM's share of exact exchange falls from 100% at short range to 6% at long range, which is the inverse of the crystal's electronic permittivity, and is half way between at 0.4 Å.", "At each structure's end our DFT code searched for a lower electronic state, with the net spin free. The atoms were held in that search, so it can miss a state that is lower only once they have moved. For the states that count it found none more than 0.03 eV lower.", "With r²SCAN+rVV10, VASP also relaxed the states that are stable or nearly so in a larger supercell, of 128 atoms whose images lie 17.4 Å apart, and corrected them likewise. That changed their energies by +0.23 eV at 0. In that cell they and the perfect crystal were last relaxed with four k-points in place of one, which by itself changed their energies by up to 0.04 eV. DD-RSH-CAM wasn't run in that cell, and its energies at those charges are given the same changes. Any other charge takes the change of the nearest one that was repeated.", "The defect is neutral at every Fermi level, with no level found in the gap. No positive state was found to be stable in the gap. No negative state was found to be stable in the gap.", "Counting from the valence-band top, the study from r²SCAN+rVV10's energies, in HSE06's gap of 0.7 eV, has no level in the gap.", "At a charge of 0, it has 4 Se at 2.57 Å, where Pb had 6 Se at 3.07 Å (of which 2 Se are now 3.67 Å away), and lies 0.6 Å off the site.", "The defect's own relaxation in DD-RSH-CAM gained 0.04 eV at +2 and 0.02 eV at 0."]}, "run_times": ["HSE06 single point, with a search for lower states, in our DFT code (54 atoms): 208 s on 8 vCPUs (AMD EPYC).", "HSE06 relaxation, with a search for lower states, in our DFT code, 3 runs (54 atoms): 107 to 541 s each on 8 vCPUs (AMD EPYC, Intel Xeon).", "HSE06 band edges of the host in our DFT code (2 atoms): 6 s on 16 vCPUs (AMD EPYC).", "DD-RSH-CAM single point, with a search for lower states, in our DFT code (54 atoms): 393 s on 8 vCPUs (AMD EPYC).", "DD-RSH-CAM relaxation, with a search for lower states, in our DFT code, 3 runs (54 atoms): 129 to 928 s each on 8 vCPUs (AMD EPYC, Intel Xeon).", "DD-RSH-CAM band edges of the host in our DFT code (2 atoms): 6 s on 16 vCPUs (AMD EPYC).", "HSE06 single point of a reference in our DFT code, 2 runs (1 to 2 atoms): 15 s each on 8 vCPUs (AMD EPYC).", "r²SCAN+rVV10 single point, with a search for lower states, in our DFT code, 2 runs (54 atoms): 60 to 107 s each on 8 vCPUs (AMD EPYC, Intel Xeon).", "r²SCAN+rVV10 single point of a reference in our DFT code, 2 runs (1 to 2 atoms): 4 s each on 8 vCPUs (AMD EPYC)."]}